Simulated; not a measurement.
{"formula": "La2O2Te", "space_group": "I4/mmm", "property": "point defect", "of": {"defect": "Cl on O's site"}, "method": {"name": "r²SCAN supercell at one k-point, searched from several starting structures in PBEsol, corrected for its size, and set against HSE06's band edges", "program": "VASP 6.6.1, with our DFT code for the band edges and the permittivity, and pydefect 0.10.1 for the correction", "known_error": "Twenty donors' levels were 0.15 eV from measured ones on average, but the seven deeper than 0.1 eV were 0.4 off and the worst 1.4; formation energies were 0.5 eV off for Schottky and Frenkel pairs, nearly all in halides, and a like calculation of neutral oxygen vacancies was 0.8 eV off."}, "notes": ["Charges from +1 to −1 were calculated, in a supercell of 60 atoms whose images lie 11.7 Å apart. There, at one mean-value k-point, away from Γ, VASP relaxed seven defect structures with PBEsol, and then, with r²SCAN, the best at each charge that the defect held. A relaxation stops, often at its first step in the second functional, once it is predicted to gain under 4 meV more in the first or 8 meV in the second, and that gain is counted. One that runs out of steps may have up to 50 meV left. The size correction (after Kumagai and Oba) uses a static permittivity of 16 to 24 by axis.", "The remaining notes are on the crystal's structure and ground state.", "The gap in r²SCAN is typically 20 to 30% too narrow, by our tests.", "With spin–orbit coupling a gap in r²SCAN is usually too narrow, so it needn't be nearer the real one than the gap without."], "caution": "Some of these results are doubtful; see the notes after them.", "values": {"host_band_gap_eV": 2.78, "stable_charges": [1, 0], "further_charges_may_be_stable": true, "transition_levels": [{"charges": "+1/0", "above_valence_band_eV": null, "below_conduction_band_eV": null}], "formation_energy_with_fermi_level_at_valence_band_top_eV": {"+1": -0.14, "0": null}, "formation_energy_with_fermi_level_in_mid_gap_eV": 1.25, "growth_for_these_energies": {"favours_the_defect": "most", "chemical_potentials_from_elements_at_0_K_eV": {"Cl": -3.32, "O": -5.63}, "in_equilibrium_with": ["solid LaTe from the Materials Project", "solid LaOCl from the Materials Project"]}, "unpaired_electrons": {"+1": 0, "0": 1}}, "structure": {"cell": {"a": 4.131, "c": 13.159}, "sites": [["La", "4e", 0, 0, 0.3409], ["O", "4d", 0, 0.5, 0.25], ["Te", "2a", 0, 0, 0]], "relaxed_in": "r²SCAN", "starting_structure": "a measured one from the Crystallography Open Database"}, "ground_state": {"method": "r²SCAN", "program": "our DFT code", "energy_above_hull_meV_per_atom": 0, "magnetic_order": "none"}, "notes_on_the_results": {"notes": ["Aligned by the mean electrostatic potential, HSE06's valence-band top lies 0.24 eV below r²SCAN's, and its conduction-band bottom 0.06 eV above r²SCAN's, whose gap is 2.47 eV with the supercell's settings. These values leave out spin–orbit coupling, which narrows the ground state's gap by 0.19 eV. Unless it is said below, a deep level stays put while those edges move, so its depth changes by that edge's shift.", "It isn't known whether the defect can turn negative.", "At a charge of +1, it has 4 La at 2.70 Å and 4 O at 2.94 Å, where O had 4 La at 2.39 Å and 4 O at 2.92 Å. At a charge of 0 the defect has the localised electron. It is shared by two La, which close from 4.05 to 3.80 Å and hold 49% and 30% of its orbital.", "The following capture's numbers are only for information, and aren't settled, since the energy of one of its two charges isn't. At a charge of 0 the defect can capture a hole from the valence-band top, which frees 2.29 eV. The atoms then move, by 2.9 amu^½ Å in mass-weighted distance, and give 0.45 eV to phonons, so the emission peaks at 1.84 eV. Of that relaxation, 0.20 eV is the correction for the cell's size, mostly for the ions' polarisation beyond it. The motion and its forces are only those within the cell. By the forces that set off that motion, the phonons' mean energy is 38 meV, and so the Huang–Rhys factor is 12. That makes the band 0.31 eV wide at half its height in the cold, and 0.39 eV at 300 K. The two states' parabolas cross 1.9 eV up, which is the classical barrier to capture without light. Any error in HSE06's gap passes into these energies.", "Much of the conduction-band bottom lies on La, whose 4f levels r²SCAN misplaces, so the defect's levels are less sure than usual. At a charge of −1 the extra electrons spread widely from each of the search's usual starting structures that settled in PBEsol, whose conduction band lies too low. A DX centre isn't ruled out.", "At a charge of 0 the electron settles on La, whose empty 4f levels r²SCAN puts too low, so that charge's energy and levels aren't settled.", "These numbers aren't settled, and are only for information. With the Fermi level at the valence-band top, the formation energy came out at 2.15 eV at a charge of 0. A localised carrier's energy is from an orbital of the distorted cell without it, and moves with its band edge from r²SCAN to HSE06. Counted from the valence-band top, the runs put the level (+1/0) at 2.29 eV.", "Cl₂ and O₂ are taken as no richer than at 1000 K and 1 bar, and all else is at 0 K. With the Fermi level less than 0.14 eV above the valence-band top its energy is below zero, so it would form until it had pushed the Fermi level back.", "Only the nearest neighbours are listed, so longer bonds may be left out. HSE06 often makes so wide a gap too narrow, by a few tenths of an eV or, in the widest, by over 2 eV, so levels may lie further from one edge or both than is given, and one just inside the true gap may be missed. The edges' error also passes into the formation energies of charged states, and of those with a shallow or localised carrier."]}, "run_times": {"this_property": ["Our DFT code, r²SCAN single point (5 atoms, 100 k-points): 5 s on 4 vCPUs (AMD EPYC).", "Our DFT code, HSE06 single point with band energies (5 atoms, 147 k-points, bands at 4 k-points): 54 s on 16 vCPUs (AMD EPYC).", "Our DFT code, r²SCAN single point with band energies (5 atoms, 147 k-points, bands at 4 k-points): 6 s on 4 vCPUs (AMD EPYC).", "Our DFT code, r²SCAN DFPT Γ-point phonons, permittivity and Born charges with their ground state (5 atoms, 147 k-points, further k-points of its own for the field's response): 46 s on 4 vCPUs (AMD EPYC).", "pydefect, finite-size charge corrections, 9 runs: 2 to 3 s each on 4 vCPUs, summing to 20 s.", "Its runs, timed or not, include those on the perfect crystal, and any on an element, but not those behind its hull of competing phases."]}}